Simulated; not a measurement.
{"material": "SrZn5", "space_group": "Pnma (62)", "method": "Plane-wave PAW DFT in our DFT code, on a perfect, fully ordered crystal, which may really be disordered, or stable only at another pressure or temperature. The main method, r²SCAN, relaxed it at 0 K within its space group, and searched its primitive cell for a lower electronic or magnetic state. Its Fermi surface is in r²SCAN, PBEsol, LAK (the meta-GGA of Lebeda, Aschebrock and Kümmel), HSE06 and r²SCAN with spin–orbit coupling, all from that structure and any moments, with no further search. Spin–orbit coupling is left out unless it's named. The interpolated bands were cut into sheets at a row of energies, for a thermal mean at 295 K, and Chambers's formula was summed over the electrons' semiclassical orbits on them, without magnetic breakdown. Except in any section on phonons, the scattering isn't calculated. Every state is assumed to have either the same mean free path λ or the same relaxation time, whose size then cancels from the weak-field Hall coefficient. In r²SCAN, PBEsol, LAK, HSE06 and r²SCAN with spin–orbit coupling the sheets are the program's coarser ones, since the run with the usual ones failed. The Hall tensors for assumed scattering in r²SCAN, PBEsol, LAK, HSE06 and r²SCAN with spin–orbit coupling, at 295 K, and any bands' parts of them, come instead from further runs, in which our own code summed the weak-field limit of Chambers's formula over the sheets' triangles, with no orbits. Those sheets were cut at the usual accuracy, though in PBEsol without the program's optional refinement.", "definitions": "The Hall tensor R is that of E = (R B) × J, and is negative for electrons. Its mean is a third of its trace. The Hall density is 1/|eR|, from that mean, and counts the carriers only for a single round pocket. ρλ is the resistivity times an equal path, and its mean is that of the mean conductivity. The Hall mobility is the size of the mean R over the mean resistivity, so in an anisotropic metal it mixes directions. It's left out where the anisotropy is extreme, or puts it above the mobility for every choice of axes. The ballistic conductance is per area of the named plane. x lies along a, y in the plane of a and b, and z at right angles to both.", "tests": "Our tests, as shares of a Hall tensor's largest component (or of 0.5e-10 m³/C, if that is more), for assumed scattering: in the main method, finer meshes and sheets moved about 4,000 metals' tensors at 0 K by a median 0.3%, about one in 100 by over 10%, and the worst by 56%. Our own sum over the triangles stands in for the orbits where the usual sheets failed, where ρλ differs over tenfold between directions, or where the tensors at 0 and 295 K lie very far apart. In PBEsol, VASP with BoltzTraP2 repeated 131 cells of up to 8 atoms within a median 2.5% for equal paths and 5% for equal times, though a tenth were over about 20% off, and the worst 73%. The finer settings moved the mean transverse magnetoresistance at 100 T nm by a median 0.3% of itself and up to 20%, where it's over 0.001%. HSE06's k-mesh is twice as coarse as the others', and neither it nor the phonons' meshes were tested.", "lab_check": "Our Hall coefficients missed their lab check, which was fixed beforehand for equal paths. In 15 nonmagnetic compounds at room temperature, two of them silicides and none an aluminide, the main method's differed from the measured ones by a median 59%, with one sign wrong, and 5 of 14 elements' signs were wrong too. For equal times the compounds' differed by 57%, with no sign wrong. With the phonons' own scattering they differed by 39%, with no sign wrong, in the 14 that gave a value. Most of the measurements are of films or were read off figures, and three doubtful ones were left out. Other studies of three of our worst misses, which we looked for only afterwards, differ from those used by up to tenfold and lie nearer to ours, so these figures may overstate our errors up to twofold.", "series": ["The Sr–Zn system: Hall coefficients"], "doubts": ["Some of these results are doubtful; see the notes after them."], "with_the_phonons'_scattering": "Its phonons weren't calculated, so its stability is unchecked too.", "Hall_coefficient_at_295_K_for_assumed_scattering_1e-10_m3_C": {"r²SCAN": {"equal_mean_free_paths": {"field along a": 3.65, "field along b": 2.45, "field along c": 4.19, "mean": 3.43}, "equal_relaxation_times": {"field along a": 1.14, "field along b": -0.037, "field along c": -0.729, "mean": 0.125}}, "PBEsol": {"equal_mean_free_paths": {"field along a": 3.0, "field along b": 1.94, "field along c": 2.98, "mean": 2.64}, "equal_relaxation_times": {"field along a": 1.15, "field along b": 0.215, "field along c": -1.43, "mean": -0.024}}, "LAK": {"equal_mean_free_paths": {"field along a": 3.65, "field along b": 3.03, "field along c": 4.64, "mean": 3.77}, "equal_relaxation_times": {"field along a": 1.17, "field along b": -0.049, "field along c": -0.225, "mean": 0.297}}, "HSE06": {"equal_mean_free_paths": {"field along a": 3.99, "field along b": 2.81, "field along c": 4.66, "mean": 3.82}, "equal_relaxation_times": {"field along a": 1.25, "field along b": 0.275, "field along c": -0.092, "mean": 0.477}}, "r²SCAN with spin–orbit coupling": {"equal_mean_free_paths": {"field along a": 3.8, "field along b": 2.41, "field along c": 4.23, "mean": 3.48}, "equal_relaxation_times": {"field along a": 1.24, "field along b": -0.077, "field along c": -0.739, "mean": 0.141}}}, "its_mean_for_equal_paths": {"sign": "All 5 methods with a value have it positive, though they share that assumption.", "range_across_methods_1e-10_m3_C": 1.18, "as_percent_of_their_mean_size": 34.0}, "from_that_mean": {"r²SCAN": {"sign": "as of holes", "Hall_density_1e22_per_cm3": 1.82, "Hall_density_per_atom": 0.34, "Hall_mobility_for_each_nm_of_path_cm2_V_s": 1.74}, "PBEsol": {"sign": "as of holes", "Hall_density_1e22_per_cm3": 2.36, "Hall_density_per_atom": 0.442, "Hall_mobility_for_each_nm_of_path_cm2_V_s": 1.4}, "LAK": {"sign": "as of holes", "Hall_density_1e22_per_cm3": 1.65, "Hall_density_per_atom": 0.31, "Hall_mobility_for_each_nm_of_path_cm2_V_s": 1.87}, "HSE06": {"sign": "as of holes", "Hall_density_1e22_per_cm3": 1.63, "Hall_density_per_atom": 0.306, "Hall_mobility_for_each_nm_of_path_cm2_V_s": 1.94}, "r²SCAN with spin–orbit coupling": {"sign": "as of holes", "Hall_density_1e22_per_cm3": 1.79, "Hall_density_per_atom": 0.335, "Hall_mobility_for_each_nm_of_path_cm2_V_s": 1.76}}, "by_band_in_r²SCAN_for_equal_paths": {"about": "The bands near the Fermi level, upwards in energy, but for those with next to no part. Two that a screw axis sticks together on a face of the zone count as one.", "bands": [{"percent_of_the_conductivity": 12.8, "part_of_the_mean_Hall_coefficient_1e-10_m3_C": 2.93}, {"percent_of_the_conductivity": 47.5, "part_of_the_mean_Hall_coefficient_1e-10_m3_C": 4.96}, {"percent_of_the_conductivity": 39.7, "part_of_the_mean_Hall_coefficient_1e-10_m3_C": -4.46}]}, "magnetoresistance": {"about": "The rise of the resistivity in a field, in % and to no finer than 0.001, for equal paths. It depends only on the field times the path. A mean is over fields and currents along x, y and z. These values have no lab check.", "transverse_mean": {"r²SCAN": {"100 T nm": 5.4, "1000 T nm": 94.0}, "PBEsol": {"100 T nm": 5.6, "1000 T nm": 99.0}, "LAK": {"100 T nm": 5.6, "1000 T nm": 94.0}, "HSE06": {"100 T nm": 5.4, "1000 T nm": 93.0}, "r²SCAN with spin–orbit coupling": {"100 T nm": 6.9, "1000 T nm": 120.0}}, "longitudinal_mean": {"r²SCAN": {"100 T nm": 3.0, "1000 T nm": 38.0}, "PBEsol": {"100 T nm": 3.1, "1000 T nm": 40.0}, "LAK": {"100 T nm": 3.1, "1000 T nm": 38.0}, "HSE06": {"100 T nm": 3.0, "1000 T nm": 38.0}, "r²SCAN with spin–orbit coupling": {"100 T nm": 2.9, "1000 T nm": 30.0}}, "in_r²SCAN_at_100_T_nm": {"field along x": {"current along x": 3.5, "current along y": 2.7, "current along z": 5.3}, "field along y": {"current along x": 7.6, "current along y": 2.6, "current along z": 6.3}, "field along z": {"current along x": 7.0, "current along y": 3.7, "current along z": 3.0}}}, "Fermi_surface": {"r²SCAN": {"rho_lambda_1e-16_ohm_m2": {"along a": 19.9, "along b": 19.5, "along c": 19.6, "mean": 19.7}, "mean_speed_1e5_m_s": 5.73, "ballistic_conductance_1e15_S_m2": {"(001)": 0.371, "(100)": 0.364, "(010)": 0.387, "(110)": 0.378, "(101)": 0.379, "(011)": 0.385, "(111)": 0.385}}, "PBEsol": {"rho_lambda_1e-16_ohm_m2": {"along a": 18.6, "along b": 18.9, "along c": 19.1, "mean": 18.8}, "mean_speed_1e5_m_s": 5.58, "ballistic_conductance_1e15_S_m2": {"(001)": 0.383, "(100)": 0.386, "(010)": 0.402, "(110)": 0.393, "(101)": 0.394, "(011)": 0.399, "(111)": 0.4}}, "LAK": {"rho_lambda_1e-16_ohm_m2": {"along a": 21.2, "along b": 20.0, "along c": 19.5, "mean": 20.2}, "mean_speed_1e5_m_s": 5.69, "ballistic_conductance_1e15_S_m2": {"(001)": 0.37, "(100)": 0.348, "(010)": 0.377, "(110)": 0.369, "(101)": 0.373, "(011)": 0.379, "(111)": 0.378}}, "HSE06": {"rho_lambda_1e-16_ohm_m2": {"along a": 20.4, "along b": 19.4, "along c": 19.3, "mean": 19.7}, "mean_speed_1e5_m_s": 6.29, "ballistic_conductance_1e15_S_m2": {"(001)": 0.374, "(100)": 0.358, "(010)": 0.389, "(110)": 0.379, "(101)": 0.38, "(011)": 0.388, "(111)": 0.387}}, "r²SCAN with spin–orbit coupling": {"rho_lambda_1e-16_ohm_m2": {"along a": 20.1, "along b": 19.6, "along c": 19.7, "mean": 19.8}, "mean_speed_1e5_m_s": 5.7, "ballistic_conductance_1e15_S_m2": {"(001)": 0.368, "(100)": 0.36, "(010)": 0.383, "(110)": 0.376, "(101)": 0.376, "(011)": 0.383, "(111)": 0.383}}}, "at_0_K": {"Hall_coefficient_1e-10_m3_C": {"r²SCAN": {"equal_mean_free_paths": {"field along a": 4.38, "field along b": 1.25, "field along c": 5.05, "mean": 3.56}, "equal_relaxation_times": {"field along a": 1.13, "field along b": -0.214, "field along c": -0.482, "mean": 0.145}}}, "largest_change_of_a_component_with_finer_meshes_and_sheets_in_r²SCAN": {"equal_mean_free_paths": {"1e-10_m3_C": 0.005, "percent_of_the_largest_component": 0.1}, "equal_relaxation_times": {"1e-10_m3_C": 0.008, "percent_of_the_largest_component": 0.7}}}, "copper_calculated_likewise": {"Hall_coefficient_at_295_K_1e-10_m3_C": {"with_the_phonons'_scattering": {"r²SCAN": -0.399, "PBEsol": -0.389, "RPBE": -0.477}, "equal_mean_free_paths": {"r²SCAN": -0.357, "PBEsol": -0.358, "LAK": -0.35, "HSE06": -0.375}, "equal_relaxation_times": {"r²SCAN": -0.452, "PBEsol": -0.453, "LAK": -0.444, "HSE06": -0.472}}, "transverse_magnetoresistance_at_100_T_nm_percent": {"r²SCAN": 0.027, "PBEsol": 0.027, "LAK": 0.027, "HSE06": 0.028}}, "structure_in_r²SCAN": {"conventional_cell": {"lengths_A": [12.9693, 5.2153, 6.6397], "angles_deg": [90.0, 90.0, 90.0]}, "primitive_vectors_A": [[12.9693, 0.0, 0.0], [0.0, 5.2153, 0.0], [0.0, 0.0, 6.6397]], "fractional_sites": [["Sr", 0.0888, 0.25, 0.1404], ["Sr", 0.4112, 0.75, 0.6404], ["Sr", 0.9112, 0.75, 0.8596], ["Sr", 0.5888, 0.25, 0.3596], ["Zn", 0.2875, 0.25, 0.8331], ["Zn", 0.2125, 0.75, 0.3331], ["Zn", 0.7125, 0.75, 0.1669], ["Zn", 0.7875, 0.25, 0.6669], ["Zn", 0.2924, 0.25, 0.4498], ["Zn", 0.2076, 0.75, 0.9498], ["Zn", 0.7076, 0.75, 0.5502], ["Zn", 0.7924, 0.25, 0.0502], ["Zn", 0.4798, 0.25, 0.9069], ["Zn", 0.0202, 0.75, 0.4069], ["Zn", 0.5202, 0.75, 0.0931], ["Zn", 0.9798, 0.25, 0.5931], ["Zn", 0.1445, 0.0001, 0.6479], ["Zn", 0.3555, 0.9999, 0.1479], ["Zn", 0.8555, 0.5001, 0.3521], ["Zn", 0.6445, 0.4999, 0.8521], ["Zn", 0.8555, 0.9999, 0.3521], ["Zn", 0.6445, 0.0001, 0.8521], ["Zn", 0.1445, 0.4999, 0.6479], ["Zn", 0.3555, 0.5001, 0.1479]]}, "notes_on_the_results": {"doubts": ["In HSE06 the program warned of a possible lower state, with a gap or unpaired spins, though true metals can get that warning too. None was searched for.", "For a field along at least one axis, the Hall coefficient's sign depends on the scattering."]}, "run_times": ["r²SCAN relaxation of the crystal, with a search for lower electronic states, in our DFT code (24 atoms): 488 s on 32 vCPUs (Intel Xeon).", "r²SCAN Fermi sheets at 295 K, with their orbits in a magnetic field, in our DFT code, in which at least one calculation stopped for want of memory: 775 s on 16 vCPUs (Intel Xeon).", "r²SCAN Fermi sheets at 295 K, with their orbits in a magnetic field, in our DFT code (24 atoms): 471 s on 16 vCPUs (AMD EPYC).", "r²SCAN Fermi sheets at 0 K, with their orbits in a magnetic field, in our DFT code, 2 runs (24 atoms): 226 to 533 s each on 16 vCPUs (AMD EPYC).", "PBEsol Fermi sheets at 295 K, with their orbits in a magnetic field, in our DFT code, in which at least one calculation stopped for want of memory: 976 s on 16 vCPUs (Intel Xeon).", "PBEsol Fermi sheets at 295 K, with their orbits in a magnetic field, in our DFT code (24 atoms): 539 s on 16 vCPUs (AMD EPYC).", "LAK Fermi sheets at 295 K, with their orbits in a magnetic field, in our DFT code, in which at least one calculation stopped for want of memory: 1,435 s on 16 vCPUs (AMD EPYC).", "LAK Fermi sheets at 295 K, with their orbits in a magnetic field, in our DFT code (24 atoms): 830 s on 16 vCPUs (Intel Xeon).", "HSE06 Fermi sheets at 295 K, with their orbits in a magnetic field, in our DFT code, in which at least one calculation stopped for want of memory: 1,203 s on 16 vCPUs (AMD EPYC 9755).", "HSE06 Fermi sheets at 295 K, with their orbits in a magnetic field, in our DFT code (24 atoms): 1,237 s on 16 vCPUs (Intel Xeon).", "r²SCAN with spin–orbit coupling Fermi sheets at 295 K, with their orbits in a magnetic field, in our DFT code, in which at least one calculation stopped for want of memory: 1,329 s on 16 vCPUs (AMD EPYC).", "r²SCAN with spin–orbit coupling Fermi sheets at 295 K, with their orbits in a magnetic field, in our DFT code (24 atoms): 695 s on 16 vCPUs (Intel Xeon).", "r²SCAN Fermi sheets at 295 K, for the sum over their triangles, in our DFT code (24 atoms): 5,671 s on 16 vCPUs (Intel Xeon).", "PBEsol Fermi sheets at 295 K, for the sum over their triangles, in our DFT code (24 atoms): 219 s on 16 vCPUs (AMD EPYC).", "LAK Fermi sheets at 295 K, for the sum over their triangles, in our DFT code, 2 runs (24 atoms): 237 to 7,081 s each on 16 vCPUs (Intel Xeon).", "HSE06 Fermi sheets at 295 K, for the sum over their triangles, in our DFT code, 2 runs (24 atoms): 328 to 9,158 s each on 16 vCPUs (AMD EPYC, Intel Xeon).", "r²SCAN with spin–orbit coupling Fermi sheets at 295 K, for the sum over their triangles, in our DFT code, in which at least one calculation stopped for want of memory, 2 runs: 269 to 530 s each on 16 vCPUs (AMD EPYC, Intel Xeon).", "r²SCAN with spin–orbit coupling Fermi sheets at 295 K, for the sum over their triangles, in our DFT code, 2 runs (24 atoms): 207 to 9,789 s each on 32 vCPUs (AMD EPYC)."]}